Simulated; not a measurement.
{"formula": "SrGdAgTe3", "space_group": "Cmcm", "property": "Mössbauer parameters", "of": {"nucleus": "155Gd"}, "method": {"name": "r²SCAN+rVV10", "program": "dft", "known_error": "In our tests its isomer shifts missed 17 measured ones by 0.02 mm/s on average, of a range of 0.7."}, "notes": ["The parameters are for atoms at rest. Velocities are for the γ ray of 86.5 keV. The coupling is eQVzz, for the ground level's tabulated quadrupole moment Q of +1270 mb (Stone, IAEA, INDC(NDS)-0833, 2021).", "The isomer shift is against a source in SmPd₃, from the density at the nucleus by a straight line that is fitted to the measured shifts of 17 sites. Thirteen of those sites are in closely related silicides, and none is in an oxide. In our tests on three metals, Vzz was 0.4 to 1.6 times the measured one.", "Spin–orbit coupling is left out, which can move the gradients at and beside Gd and Te. In our tests it moved some heavy elements' by next to nothing, and Bi's in Bi₂Se₃ by over half.", "The gradients are those of the magnetic state, whose order, uneven filling of the orbitals or slight distortion can give a site a gradient or an asymmetry that the structure's symmetry forbids.", "The remaining notes are on the crystal's structure and ground state.", "Without spin–orbit coupling, a narrow gap in r²SCAN+rVV10 of a compound of Sb, Te, Hg or Tl can be too wide as well as too narrow.", "With spin–orbit coupling a gap in r²SCAN+rVV10 is usually too narrow, so it needn't be nearer the real one than the gap without.", "r²SCAN+rVV10 can choose the wrong magnetic order, or give one to a crystal that really has none."], "caution": "The crystal's structure or ground state is in some doubt; see the notes after the results.", "structure": {"cell": {"a": 4.423, "b": 14.693, "c": 11.404}, "sites": [["Ag", "4c", 0, 0.4725, 0.25], ["Sr", "4c", 0, 0.7595, 0.25], ["Gd", "4a", 0, 0, 0], ["Te", "4c", 0, 0.0896, 0.25], ["Te", "8f", 0, 0.3566, 0.0576]], "relaxed_in": "r²SCAN+rVV10", "starting_structure": "a calculated one from the Alexandria database"}, "values": {"sites": {"Gd": {"isomer_shift_mm_per_s": 0.58, "quadrupole_coupling_mm_per_s": 1.66, "Vzz_1e21_V_per_m2": 3.76, "asymmetry": 0.63, "Vzz_axis": "at 67° to its shortest bond (to Te)"}}}, "ground_state": {"method": "r²SCAN+rVV10", "program": "dft", "energy_above_hull_meV_per_atom": 0, "magnetic_order": "antiferromagnetic", "kind_of_order_is_decided_in_this_method": false}, "notes_on_the_results": {"notes": ["No hyperfine field is given, since in our tests at Eu and Gd its contact part was 3 to 8 times the whole measured field.", "The remaining notes are on the crystal's structure and ground state.", "The magnetic order is undecided, since the lowest states are too close to rank with confidence.", "The gap depends on the order: in r²SCAN+rVV10 and on the same k-points, another state, with a net moment of 7.0 μB per formula unit, has a gap that is 0.29 eV narrower.", "The ground state's band edges weren't searched for again with spin–orbit coupling, so its gap with that may be too wide."]}, "run_times": {"this_property": ["r²SCAN+rVV10 single point with electric field gradients (24 atoms, 72 k-points, spin-polarised): 2.0 min on 16 vCPUs (Intel Xeon)."]}}